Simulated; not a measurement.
{"formula": "YMg4Au5", "space_group": "P4/mmm", "property": "orbital make-up of the electronic states", "method": {"name": "r²SCAN, with Löwdin's projections of the states", "program": "our DFT code", "known_error": "In our tests on 61 crystals, our DFT code and VASP agreed within 0.05 eV on a centre and 1 point on a share nine times in ten, but another choice of orbitals often changes a share by 10 to 60% of itself, and typically moves a centre by 0.1 eV, or by 0.3 for an early metal's d and 0.7 for a metal's p."}, "notes": ["Our DFT code projects the states on free atoms' orbitals, made orthogonal by Löwdin's method, and our own script averages over energy, so counts and shares are approximate.", "A shell's centre is the mean energy of the middle 80% of its filled states, over all its element's atoms, and its marks are the means around their 10% and 90% points. Its count includes its share of the bonds, so a formally empty shell has one too.", "Energies are from the Fermi level, and states are counted down to −12 eV, or −17 for Y 4d. A shell may have gaps between its marks, so its centre is a mean and needn't be a level. Weight in a distant band can pull a mark far out, and the centre too.", "Densities of states are of both spins, and are converged to about 5%, except beside narrow peaks and in dips. Those at the Fermi level are averaged over about 0.1 eV, so beside a steep edge they take in its tail.", "The d shell of Y is wide enough to take in part of the neighbours' states, so its weight in the filled states and at the Fermi level can be too high.", "These states are calculated without spin–orbit coupling, which would split Au 5d."], "caution": "Some of these results are doubtful; see the notes after them.", "structure": {"cell": {"a": 3.354, "c": 16.535}, "sites": [["Y", "1a", 0, 0, 0], ["Mg", "2g", 0, 0, 0.2136], ["Mg", "2g", 0, 0, 0.405], ["Au", "1d", 0.5, 0.5, 0.5], ["Au", "2h", 0.5, 0.5, 0.117], ["Au", "2h", 0.5, 0.5, 0.3097]], "relaxed_in": "r²SCAN", "starting_structure": "a calculated one from the Alexandria database"}, "values": {"filled_shells": {"Y 4d": {"electrons_per_atom": 2.3, "centre_eV": -2.72, "lower_mark_eV": -5.8, "upper_mark_eV": -0.3}, "Au 5d": {"electrons_per_atom": 9.8, "centre_eV": -5.02, "lower_mark_eV": -6.0, "upper_mark_eV": -3.9}}, "states_at_the_fermi_level_per_eV_per_atom": 0.36, "mean_states_per_eV_per_atom_in_ranges_from_the_fermi_level": {"−1.5 to 0 eV": 0.32, "−0.3 to 0 eV": 0.37, "0 to 0.3 eV": 0.35, "0 to 1.5 eV": 0.37}, "shares_at_the_fermi_level_percent": {"Y 4d": 23, "Au 5d": 9, "the rest": 69}, "states_at_the_fermi_level_per_eV_per_atom_of_its_element": {"Y 4d": 0.8, "Au 5d": 0.061}}, "ground_state": {"method": "r²SCAN", "program": "our DFT code", "energy_above_hull_meV_per_atom": 28, "magnetic_order": "none"}, "notes_on_the_results": {"notes": ["Within 1.5 eV of the Fermi level the density of states, per eV and atom and averaged over about 0.1 eV, is highest (0.43) at +0.90 eV. Within 1.5 eV of the Fermi level it is lowest (0.26) at −1.10 eV.", "The rest of the states lies in shells that aren't named, such as most elements' outer s, or in no orbital, as between the atoms. At the Fermi level it is so large that the named shells are a poor description. Most metals' empty p shells aren't projected on, so their neighbours' counts and shares take in part of that weight."]}, "run_times": {"this_property": ["Our DFT code, r²SCAN single point with density of states (10 atoms, 363 k-points, 1,600-point k-mesh for the density of states): 22 s on 16 vCPUs (AMD EPYC)."]}}